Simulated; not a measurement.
{"formula": "Ca2Ni3AlP4", "space_group": "P-4m2", "property": "optical response and colour of a metal", "method": {"name": "r²SCAN", "program": "dft", "known_error": "In our tests on 21 metals, its reflectance near 633 nm missed the measured one by 4 percentage points in the median, but by 19 to 28 in copper, TiN and AuAl₂, and in an earlier test by 38 in VN."}, "notes": ["The spectrum is that of independent particles, without local fields or spin–orbit coupling. The free electrons' damping isn't calculated, but taken as 0.1 eV. The transitions between bands are smeared by 0.1 eV, and their lifetimes, which would smooth peaks and dips, are left out.", "A reflectance is a flat surface's at normal incidence, and the colour is that of its mirror reflection in daylight. They and ε are means over polarisations. The film is free-standing and has that mean ε, and the sunlight is AM1.5G. The sphere is far smaller than the wavelength, and a value for a range is a mean over photon energy. The dip is the lowest clear local minimum from 390 to 750 nm, and its place is only rough.", "The lowest plasmon is taken as the first energy at which ε₁ rises through zero with an ε₂ under 2, or under 5 if that zero is sharp. The strongest peak of energy loss can lie far higher. Over 8 eV ε₁ often grazes zero, so the plasmon can be many eV wide, and another zero could have counted. Its energy hasn't been tested against measurement."], "structure": {"cell": {"a": 3.948, "c": 9.62}, "sites": [["Ca", "2g", 0, 0.5, 0.2662], ["Ni", "1a", 0, 0, 0], ["Ni", "2g", 0, 0.5, 0.6135], ["Al", "1b", 0.5, 0.5, 0], ["P", "1c", 0.5, 0.5, 0.5], ["P", "1d", 0, 0, 0.5], ["P", "2g", 0, 0.5, 0.8539]], "relaxed_in": "r²SCAN", "starting_structure": "a calculated one from the Alexandria database"}, "values": {"unscreened_plasma_energy_of_free_electrons_eV": 3.14, "least_unscreened_plasma_energy_over_polarisations_eV": 1.98, "polarisation_of_plasmon_and_onset": "across c", "lowest_plasmon_eV": 17.82, "interband_onset_eV": null, "reflectance_percent": {"450 nm": 41, "550 nm": 36, "633 nm": 36, "650 nm": 36}, "permittivity_at_633_nm": {"ε1": 6.5, "ε2": 10}, "dip_in_reflectance": {"wavelength_nm": 690, "reflectance_percent": 35}, "interband_ε2": {"0.5 eV": 58, "0.75 eV": 29, "1 eV": 15, "1.25 eV": 9.4, "1.5 eV": 8.0, "2 eV": 10, "3 eV": 12, "5 eV": 11}, "colour_CIELAB": {"L*": 67, "a*": 2, "b*": -4, "C*": 5}, "sunlight_absorbed_by_an_opaque_piece_percent": 53, "daylight_through_a_10_nm_film_percent": 39, "width_of_hyperbolic_range_eV": 0.0, "absorption_of_a_small_sphere_in_water_um2_per_um3": {"400 to 700 nm": 13, "700 to 1350 nm": 10}, "mean_interband_ε2_from_800_to_2500_nm": 20}, "ground_state": {"method": "r²SCAN", "program": "dft", "energy_above_hull_meV_per_atom": 104, "magnetic_order": "none"}, "notes_on_the_results": {"notes": ["The free electrons' plasma energy is 3.14 eV (3.6 across c and 2.0 along c). The plasmon is given for light polarised across c, where the crystal conducts best. That polarisation's ε₁ first rises through zero at 1.63 eV, but with an ε₂ of 7.7 that is too damped to count as a plasmon. The lowest zero that is sharp, or has little loss, is the plasmon at 17.82 eV.", "Up to 8 eV, the mean ε₂ of the transitions between bands has a local peak of 13 at 2.9 eV. For light polarised across c, the ε₂ of the transitions between bands is already over 1 at 0.3 eV, the lowest energy that is looked at, so no onset is given. A clear window, in which it stays under 1 just above the plasmon, is looked for only where the plasmon lies under 5 eV.", "At 633 nm, depending on the polarisation, it reflects 34% across c and 41% along c, a contrast of 7 points.", "Between 0.5 and 5 eV, a small sphere of it in water absorbs with its most prominent peak at 1.54 eV, where its cross-section for each volume is 15 μm² per μm³ and ε is −1.9 + 7.8i for the polarisation that absorbs most. By 5 eV that cross-section has risen further, to 39. The sphere's plasmon needs ε₁ near −3.5 and a small ε₂.", "From 0.93 eV to 1.62 eV, ε₁ is negative for one polarisation and positive for another, and that is the widest of several such stretches. But to count as hyperbolic it has to be larger in size than ε₂ in both, and no such range is 0.05 eV wide. Within that stretch it comes nearest at 1.28 eV, where ε is −9.3 + 10i across c and 7.7 + 8.2i along c."]}, "run_times": {"this_property": ["r²SCAN single point with independent-particle optics (10 atoms, 384 k-points, 192-point k-mesh for the optics, 120 bands, k·p interpolation between the k-points): 2.6 min on 4 vCPUs (Intel Xeon)."]}}